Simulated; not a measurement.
{"formula": "Sc6Ir5Ge", "space_group": "Immm", "property": "relaxed structure and formation energy", "method": {"name": "r²SCAN", "program": "our DFT code", "known_error": "On alloys and other crystals with few anions or none in our tests, it missed measured formation enthalpies by 0.05 eV per atom and volumes by 1.5% on average. Its competing phases and elements may have used any of our builds. Put on one zero, their energies agreed within 0.13 meV per atom in nine of ten, but about one magnetic run in fifty ended in another state."}, "notes": ["A learned potential took the relaxation's first steps, and DFT finished it. No distortion of lower symmetry was looked for, except any that an order of spins or orbitals brings, so the crystal may be unstable against one.", "The values with spin–orbit coupling rest on a further run, with no atom moved. All the others leave it out. In our tests on six compounds, our DFT code and VASP differed by 0.01 eV per atom on average in the coupling's effect on the formation energy.", "The hull is built from a list of measured and predicted phases of these elements, in the same method. Most of those were relaxed by a learned potential and then loosely by DFT, which in a few left the potential's cell as it was.", "In our tests the cohesive energies of 22 transition metals missed by 0.4 eV per atom on average, and a compound carries its elements' errors in proportion.", "The states at the Fermi level are averaged over about 0.1 eV.", "A label such as Sc1 counts that element's sites, in the structure's order.", "The formation energy is relative to hcp Sc (ferromagnetic in r²SCAN, unlike the real metal; the moments lower that metal by about 40 meV per Sc atom), fcc Ir and diamond Ge.", "Our list of phases has no other structure of this formula, so none was compared."], "structure": {"cell": {"a": 4.587, "b": 6.417, "c": 13.802}, "sites": [["Sc", "4g", 0, 0.2453, 0], ["Sc", "8l", 0, 0.252, 0.3314], ["Ir", "2b", 0, 0.5, 0.5], ["Ir", "4i", 0, 0, 0.1663], ["Ir", "4j", 0.5, 0, 0.3324], ["Ge", "2c", 0.5, 0.5, 0]], "relaxed_in": "r²SCAN", "before_relaxation": {"source": "a calculated one from the Alexandria database", "space_group": "Immm", "cell": {"a": 4.623, "b": 6.434, "c": 13.899}, "sites": [["Sc", "4g", 0, 0.245, 0], ["Sc", "8l", 0, 0.2523, 0.3315], ["Ir", "2b", 0, 0.5, 0.5], ["Ir", "4i", 0, 0, 0.1665], ["Ir", "4j", 0.5, 0, 0.333], ["Ge", "2c", 0.5, 0.5, 0]]}}, "values": {"formation_energy_eV_per_atom": -1.022, "energy_above_hull_meV_per_atom": 66, "cohesive_energy_eV_per_atom": 6.33, "band_gap_eV": 0.0, "states_at_fermi_level_per_eV_per_atom": 0.27, "unenhanced_sommerfeld_coefficient_mJ_per_K2_per_mol_of_atoms": 0.64, "density_g_per_cm3": 10.65, "volume_Å3_per_atom": 16.93, "magnetic_order": "none", "formation_energy_with_spin_orbit_eV_per_atom": -1.005, "band_gap_with_spin_orbit_eV": 0.0, "states_at_fermi_level_with_spin_orbit_per_eV_per_atom": 0.29, "dimensions_of_bonding": 3, "is_polar": false, "nearest_neighbours_Å": {"Sc–Ir": 2.76, "Sc–Ge": 2.82}, "neighbours": {"Sc1": "6 Ir (4 at 2.78 and 2 at 2.83 Å), 2 Ge at 2.82 Å and 6 Sc (1 at 3.15 and 5 at 3.27 Å)", "Sc2": "7 Ir at 2.76 to 2.82 Å, 1 Ge at 2.83 Å and 6 Sc at 3.18 to 3.27 Å", "Ir1": "8 Sc (4 at 2.78 and 4 at 2.82 Å), 2 Ge at 3.21 Å and 4 Ir at 3.24 Å", "Ir2": "8 Sc (2 at 2.78 and 6 at 2.79 Å) and 6 Ir (2 at 3.21 and 4 at 3.24 Å)", "Ir3": "8 Sc (2 at 2.76, 4 at 2.81 and 2 at 2.83 Å), 4 Ir (2 at 3.21 and 2 at 3.24 Å) and 2 Ge at 3.26 Å", "Ge": "8 Sc (4 at 2.82 and 4 at 2.83 Å) and 6 Ir (2 at 3.21 and 4 at 3.26 Å)"}, "lowest_mixture_of_other_formulas": [{"formula": "ScIr", "space_group": "Pm-3m", "share_of_atoms": 0.8, "formation_energy_eV_per_atom": -1.122, "structure_is_from": "the Materials Project"}, {"formula": "Sc5Ge4", "space_group": "Pnma", "share_of_atoms": 0.15, "formation_energy_eV_per_atom": -0.927, "structure_is_from": "the Materials Project"}, {"formula": "ScIrGe", "space_group": "Pnma", "share_of_atoms": 0.05, "formation_energy_eV_per_atom": -1.035, "structure_is_from": "the Materials Project"}], "energy_above_that_mixture_meV_per_atom": 66}, "notes_on_the_results": {"notes": ["No lower state came from starting with parallel spins."]}, "run_times": {"relaxation_and_ground_state": ["The learned potential PET-MAD, first guess at the structure, which DFT may not use (12 atoms): 18 s on 4 vCPUs (AMD EPYC).", "Our DFT code, r²SCAN single point, 4 runs (12 atoms): from 16 s (160 k-points, light settings) to 34 s (160 k-points, spin-polarised, light settings) on 4 vCPUs (Intel Xeon), summing to 1.9 min.", "Our DFT code, r²SCAN single point (12 atoms, 480 k-points): 10 s on 16 vCPUs (AMD EPYC).", "Our DFT code, r²SCAN relaxation, 2 runs (12 atoms, 5 steps): 21 s (480 k-points) and 29 s (192 k-points) on 16 vCPUs.", "Our DFT code, r²SCAN single point with band energies (12 atoms, 240 k-points, bands at 193 k-points): 15 s on 16 vCPUs (AMD EPYC).", "Our DFT code, r²SCAN single point with density of states (12 atoms, 135 k-points, 1,080-point k-mesh for the density of states): 16 s on 16 vCPUs (Intel Xeon).", "Our DFT code, r²SCAN+SOC single point with density of states (12 atoms, 135 k-points, 1,080-point k-mesh for the density of states): 36 s on 16 vCPUs (AMD EPYC).", "Together these used 43 vCPU-minutes."]}}